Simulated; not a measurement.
{"formula": "RbO2", "space_group": "Immm", "property": "magnetic ground state among collinear orders", "method": {"name": "r²SCAN", "program": "dft", "known_error": "On insulators without a U in our tests, it told rightly whether a magnet has a net moment or is an antiferromagnet in 124 of 135, missed measured ordered moments by 0.4 μB on average, and gave an order to 9 of 22 that really have none. Its competing phases and elements may have used one too. Put on one zero, their energies agreed within 0.13 meV per atom in nine of ten, but about one magnetic run in fifty ended in another state."}, "notes": ["The moments are spins alone, and a site's is that within a sphere whose radius is about 0.4 of its atom's shortest bond.", "Where the moments lie on non-metals, the gap in r²SCAN can be far narrower than a hybrid functional's."], "caution": "Some of these results are doubtful; see the notes after them.", "structure": {"cell": {"a": 3.895, "b": 4.317, "c": 7.002}, "sites": [["Rb", "2a", 0, 0, 0], ["O", "4i", 0, 0, 0.4049]], "relaxed_in": "r²SCAN", "starting_structure": "a measured one from the Crystallography Open Database"}, "values": {"magnetic_order": "ferromagnetic", "kind_of_order_is_decided_in_this_method": false, "net_moment_μB_per_formula_unit": 1.0, "magnetisation_T": 0.2, "site_moments_μB": {"O": 0.32}, "list_of_orders_from_another_structure_or_filling": [{"order": "spins opposed in half of the O–O pairs at 3.59 Å and half at 4.09 Å", "energy_meV_per_magnetic_atom": -23}, {"order": "spins opposed in half of the O–O pairs at 3.59 Å and all at 4.09 Å", "energy_meV_per_magnetic_atom": -3.8}, {"order": "parallel spins", "energy_meV_per_magnetic_atom": 0}, {"order": "spins opposed in all of the O–O pairs at 3.59 Å and none at 4.09 Å", "energy_meV_per_magnetic_atom": 52}]}, "ground_state": {"method": "r²SCAN", "program": "dft", "energy_above_hull_meV_per_atom": 0}, "notes_on_the_results": {"notes": ["By their coarse meshes of k-points, the list's energies can be several meV off.", "Its volume ends 8% smaller than in the measured structure from which it began, which is beyond the usual error.", "The crystal's relaxation began in space group I4/mmm with 3 atoms in the primitive cell, and didn't keep that symmetry.", "The magnetic order is undecided, since an order that lay near or below parallel spins in rougher runs has no final run on this structure. The values are for the lowest that has one.", "This is the lowest state found from five collinear starts. The list's distances and energies, per O, are from rougher runs with fewer k-points, on the structure to which parallel spins first relaxed. With the two compared states relaxed and with the full k-points, the best other state lies 2.9 meV per O higher. The gap depends on the magnetic order: on the k-points of the final runs in r²SCAN, an order with opposed spins at +2.9 meV per O has a gap about 0.3 eV wider than the given order's. The list leaves out the state without moments, which lies at +160.", "Parallel spins gain 37 meV per O by a distortion that changes the crystal's symmetry, to which an opposed order led.", "Another order, which lay 3.8 meV per O below parallel spins in the rougher runs, has no final run on this state's structure. So their lead may be smaller.", "The list is from before parallel spins gained 37 meV per O, so its differences hold much of that gain, and aren't couplings of the spins."]}}